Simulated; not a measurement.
{"formula": "CrNi9In2", "space_group": "P4/mmm", "property": "electric field gradients and quadrupole couplings", "method": {"name": "r²SCAN", "program": "our DFT code", "known_error": "In our tests on 74 crystals, none a known magnet or with a U, 83 quadrupole couplings lay typically 10% from the measured ones, but small ones can be far off, and in four salts with nearly degenerate d orbitals Fe's Mössbauer splittings were mostly 1.6 to 3 times too large."}, "notes": ["The gradients are for atoms at rest. Vzz is the tensor's principal value of largest size. A coupling is the size of eQVzz/h, for the isotope's tabulated quadrupole moment Q (Stone, IAEA, INDC(NDS)-0833, 2021). A site's number counts its element's sites in the structure's order.", "Spin–orbit coupling is left out, which can move the gradients at and beside In. In our tests it moved some heavy elements' by next to nothing, and Bi's in Bi₂Se₃ by over half.", "The gradient at Ni1, Ni2, Ni3 and Ni4 is less sure than the known error says. In our repeats of gradients over 0.3 × 10²¹ V/m² that passed our other checks, our DFT code's and VASP's sizes differed by over a quarter at 17 of 48 sites of Ni and 12 of 44 of Ir, against 4% of all others.", "The gradients are those of the magnetic state, whose order, uneven filling of the orbitals or slight distortion can give a site a gradient or an asymmetry that the structure's symmetry forbids. Where it makes a site's atoms differ, the largest is given. An NQR line leaves out the hyperfine field of that order, which would split it.", "The remaining notes are on the crystal's structure and ground state.", "r²SCAN puts the magnetic metals Cr, Fe and Co too low in energy beside many of their compounds, so one that has been made can seem unstable, most of all where that element is among its competing phases.", "r²SCAN can give a metal moments that are too large, or that the real one lacks, and can choose the wrong order."], "caution": "Some of these results are doubtful; see the notes after them.", "structure": {"cell": {"a": 3.643, "c": 10.877}, "sites": [["Cr", "1a", 0, 0, 0], ["Ni", "1c", 0.5, 0.5, 0], ["Ni", "2e", 0, 0.5, 0.5], ["Ni", "2h", 0.5, 0.5, 0.3278], ["Ni", "4i", 0, 0.5, 0.1531], ["In", "2g", 0, 0, 0.3281]], "relaxed_in": "r²SCAN", "starting_structure": "a guess, made by putting other elements into a structure that a learned potential had relaxed, and scaling its cell"}, "values": {"sites": {"Cr": {"Vzz_1e21_V_per_m2": 0.16, "asymmetry": 0.0, "isotope": "53Cr", "quadrupole_coupling_size_MHz": 0.574, "highest_NQR_line_MHz": 0.287}, "Ni1": {"Vzz_1e21_V_per_m2": -3.05, "asymmetry": 0.0, "isotope": "61Ni", "quadrupole_coupling_size_MHz": 12.0, "highest_NQR_line_MHz": 5.98}, "Ni2": {"Vzz_1e21_V_per_m2": -1.22, "asymmetry": 0.96, "isotope": "61Ni", "quadrupole_coupling_size_MHz": 4.78, "highest_NQR_line_MHz": 2.73}, "Ni3": {"Vzz_1e21_V_per_m2": -1.12, "asymmetry": 0.0, "isotope": "61Ni", "quadrupole_coupling_size_MHz": 4.37, "highest_NQR_line_MHz": 2.18}, "Ni4": {"Vzz_1e21_V_per_m2": -2.78, "asymmetry": 0.21, "isotope": "61Ni", "quadrupole_coupling_size_MHz": 10.9, "highest_NQR_line_MHz": 5.49}, "In": {"Vzz_1e21_V_per_m2": 0.27, "asymmetry": 0.0, "Vzz_axis": "along c", "isotope": "115In", "quadrupole_coupling_size_MHz": 4.98, "highest_NQR_line_MHz": 0.83}}}, "ground_state": {"method": "r²SCAN", "program": "our DFT code", "energy_above_hull_meV_per_atom": 54, "magnetic_order": "ferrimagnetic"}, "notes_on_the_results": {"notes": ["At In, a coarser mesh of k-points changes the gradient by 12%.", "By Löwdin's projections, In's p orbital along the axis of Vzz holds 0.89 electrons, and the two across it 0.86 each on average. These counts move charge from anions to cations, so they compare only between sites with like neighbours, and to about 0.03 electron. In our tests an imbalance of under 0.2 electron followed the gradient poorly.", "At Cr, Ni1, Ni2, Ni3 and Ni4, a coarser mesh of k-points may change the gradient by up to a quarter, or by 0.04 × 10²¹ V/m² where it is small.", "Where the asymmetry is near 1, Vzz's sign and axis say little."]}, "run_times": {"this_property": ["Our DFT code, r²SCAN single point with electric field gradients, 2 runs (12 atoms, spin-polarised): 53 s (588 k-points) and 68 s (1,296 k-points) on 16 vCPUs (AMD EPYC).", "Our DFT code, r²SCAN single point (12 atoms, 784 k-points, spin-polarised): 42 s on 16 vCPUs (AMD EPYC).", "Together these used 43 vCPU-minutes."]}}